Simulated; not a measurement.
{"formula": "WRhIr2", "space_group": "Ama2", "property": "orbital make-up of the electronic states", "method": {"name": "r²SCAN, with Löwdin's projections of the states", "program": "our DFT code", "known_error": "In our tests on 61 crystals, our DFT code and VASP agreed within 0.05 eV on a centre and 1 point on a share nine times in ten, but another choice of orbitals often changes a share by 10 to 60% of itself, and typically moves a centre by 0.1 eV, or by 0.3 for an early metal's d and 0.7 for a metal's p."}, "notes": ["Our DFT code projects the states on free atoms' orbitals, made orthogonal by Löwdin's method, and our own script averages over energy, so counts and shares are approximate.", "A shell's centre is the mean energy of the middle 80% of its filled states, over all its element's atoms, and its marks are the means around their 10% and 90% points. Its count includes its share of the bonds, so a formally empty shell has one too.", "Energies are from the Fermi level, and states are counted down to −12 eV, or −17 for W 5d. A shell may have gaps between its marks, so its centre is a mean and needn't be a level. Weight in a distant band can pull a mark far out, and the centre too.", "Densities of states are of both spins, and are converged to about 5%, except beside narrow peaks and in dips. Those at the Fermi level are averaged over about 0.1 eV, so beside a steep edge they take in its tail.", "The rest of the states lies in shells that aren't named, such as most elements' outer s, or in no orbital, as between the atoms. Most metals' empty p shells aren't projected on, so their neighbours' counts and shares take in part of that weight.", "These states are calculated without spin–orbit coupling, which would split Ir 5d and W 5d."], "values": {"filled_shells": {"W 5d": {"electrons_per_atom": 4.8, "centre_eV": -3.92, "lower_mark_eV": -6.9, "upper_mark_eV": -1.3}, "Rh 4d": {"electrons_per_atom": 8.2, "centre_eV": -3.64, "lower_mark_eV": -6.3, "upper_mark_eV": -1.3}, "Ir 5d": {"electrons_per_atom": 7.8, "centre_eV": -4.12, "lower_mark_eV": -6.8, "upper_mark_eV": -1.4}}, "states_at_the_fermi_level_per_eV_per_atom": 0.58, "mean_states_per_eV_per_atom_in_ranges_from_the_fermi_level": {"−1.5 to 0 eV": 0.58, "−0.3 to 0 eV": 0.5, "0 to 0.3 eV": 0.65, "0 to 1.5 eV": 0.88}, "shares_at_the_fermi_level_percent": {"Ir 5d": 44, "Rh 4d": 29, "W 5d": 21, "the rest": 6}, "states_at_the_fermi_level_per_eV_per_atom_of_its_element": {"W 5d": 0.49, "Rh 4d": 0.67, "Ir 5d": 0.51}}, "structure": {"cell": {"a": 4.381, "b": 9.522, "c": 5.487}, "sites": [["W", "4b", 0.25, 0.1674, 0], ["Rh", "4b", 0.25, 0.4172, 0.2531], ["Ir", "4b", 0.25, 0.1667, 0.502], ["Ir", "4b", 0.25, 0.4178, 0.7525]], "relaxed_in": "r²SCAN", "starting_structure": "a calculated one from the Open Quantum Materials Database"}, "ground_state": {"method": "r²SCAN", "program": "our DFT code", "energy_above_hull_meV_per_atom": 0, "magnetic_order": "none"}, "notes_on_the_results": {"notes": ["Within 1.5 eV of the Fermi level the density of states, per eV and atom and averaged over about 0.1 eV, is highest (1.34) at the lower end of that range. Within 1.5 eV of the Fermi level it is lowest (0.40) at −0.55 eV."]}, "run_times": {"this_property": ["Our DFT code, r²SCAN single point with density of states (8 atoms, 8×8×8 k-mesh, 2,940-point k-mesh for the density of states): 41 s on 16 vCPUs (AMD EPYC)."]}}